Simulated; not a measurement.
{"property": "XPS core-level shifts at a defect", "host": "silicon", "formula": "Si", "space_group": "Fd-3m", "defect": "Au on a site of Si next to In on a site of Si", "symbol": "Au_Si–In_Si(-2)", "charge": -2, "series": ["Core-level shifts of Au in silicon", "Core-level shifts of In in silicon", "Core-level shifts of the host's atoms around a guest on a site of Si next to In on a site of Si in silicon"], "method": "Every value is calculated by DFT, and not measured, in the plane-wave PAW program VASP 6.6.1. The cell has 216 sites, on a lattice from r²SCAN in our DFT code, with one mean-value k-point, a cutoff of 320 eV and the PAW files Au, In_d and Si_GW. The start is the lowest state of this charge in an earlier search of many sites, shapes and spins, in r²SCAN and HSE06. Its relaxation is in the meta-GGA r²SCAN, as a closed shell. That state's bonds, charges and core levels are used to choose at most three atoms, within 5.5 Å of the defect. On that structure, r²SCAN, the screened hybrid HSE06 and the GGA PBEsol give each one's binding energy as the difference of two total energies (ΔSCF), without and with a whole core hole. Its electron leaves the cell, the valence electrons relax, and the atoms and the other core electrons are held. The hole has no spin, and there is no spin–orbit coupling. Such an energy holds a constant of the PAW file, so only its shift is given, from a reference in the same supercell. Our own code aligns each cell with the perfect one by its far atoms' core levels, and takes out the potential of a charged defect's images, as Kumagai and Oba's point charges (Phys. Rev. B 89, 195205) in the crystal's calculated static permittivity. The warm-ups start from neutral atoms' density, which in a charged cell draws a harmless warning from VASP's mixer (BRMIX).", "definitions": "A positive shift is to a higher binding energy. It's that between two peaks of one sample, with one Fermi level, in the limit of few defects. A defect that moves the Fermi level also moves all the peaks together, which isn't counted. A charged defect's own potential is counted, with no screening by free carriers or by a nearby defect of the other sign. The initial-state part is from the Kohn–Sham core level in the ground state, and the screening part is the rest, which is negative where the electrons screen the hole better than at the reference. The final state is the one that an SCF with a closed shell reached, and there are no satellites, widths or intensities. Few atoms lie beside a dilute defect, so a shift doesn't show that its peak could be seen. A small v is a vacancy.", "lab_check": "This method missed its lab check, whose mark was a mean miss of 25%. On 36 shifts of a host's atom with one or two known bonds changed, r²SCAN's mean miss was 0.63 eV, or 56% of the measured shifts' mean size (59% in HSE06 and 52% in PBEsol). Of the 34 that were measured at 0.3 eV or more, it gave 33 the right sign and 1 almost no shift, but it gave the smaller shift of Si–H in silicon the wrong sign. All are lines of O, C, Si, Ge or As, so no metal's line was checked, and none was measured at a lone defect in a bulk crystal. They are of the same bond at a surface, at an interface or in a film, where its strain, screening and charge differ. Our shift was too large in 13 of the 14 where our defect was charged (mostly O–H), and too small in 15 of the 22 where it was neutral. On 6 shifts between two forms of a guest, mostly in heavily doped or implanted samples, r²SCAN's mean miss was 2.55 eV (89%), with every sign right. Most of that miss is from two shifts in SiO₂ between forms of opposite charge, which it made about 2.5 times too large.", "known_error": "In our tests in r²SCAN, a cell about twice as large moved 35 shifts at 16 charged defects by a mean 0.02 eV (1.5% of their mean size) and at most 0.08, and 12 shifts at 6 neutral ones by a mean 0.04 eV (6%) and at most 0.15, at a deep defect in silicon. A cutoff of 600 eV with harder PAW files for the light elements moved 20 shifts by a mean 0.01 eV (0.7%). Like atoms' core levels in the perfect cells differ by up to 0.04 eV, and mostly by under 0.01, so a shift of under 0.1 eV means little. Searching 61 defects again, with three times the random moves, found a lower state at 7 of their 183 stable charges (4%).", "notes": ["Of the reference Au_Si(-1): In the search for starts, another spin was too close to this closed shell to tell which is lower.", "With one k-point, atoms that should be alike beside a deep defect in silicon can differ in their places and shifts, and the most shifted of them is the one given. ", "Au's PAW file holds its 5s and 5p shells frozen. It wasn't tested, but in our tests on gas molecules such files made W's and Pt's 4f shifts 31 and 4% larger than all-electron ΔSCF's in PySCF.", "In our tests on a few gas molecules, the frozen core of this PAW file for Si made Si 2p shifts about 10% larger than all-electron ΔSCF's in PySCF with bonds to F or Cl, and about 20% with bonds to O."], "lines": [{"line": "Au 4f", "atom": "Au1", "which": "the defect's own Au", "neighbours_in_r²SCAN": "3 Si at 2.35 Å and 1 In at 2.71 Å", "against": "the line of Au_Si(-1) in the same crystal", "note": "With the hole in the reference the far atoms feel only part of the charge that they do of a hole in the perfect crystal (66% in r²SCAN and 55% in PBEsol). So some charge may have fallen towards that hole, or another final state may lie close by, and this shift is less sure.", "shift_eV": {"r²SCAN": -0.63, "HSE06": -0.72, "PBEsol": -0.55}, "agreement_between_methods": "The three methods agree on the sign. They span 0.17 eV, or 27% of their mean size.", "parts_in_r²SCAN_eV": {"initial_state": -0.78, "screening": 0.15}, "alignment_and_images_included_in_r²SCAN_eV": -0.18, "reference_sites_in_r²SCAN": [{"neighbours": "4 Si at 2.38 to 2.39 Å"}]}, {"line": "In 3d", "atom": "In2", "which": "the defect's own In", "neighbours_in_r²SCAN": "3 Si at 2.53 to 2.54 Å and 1 Au at 2.71 Å", "against": "the line of In_Si(-1) in the same crystal", "shift_eV": {"r²SCAN": 0.26, "HSE06": 0.3, "PBEsol": 0.18}, "agreement_between_methods": "The three methods agree on the sign. They span 0.12 eV, or 49% of their mean size.", "parts_in_r²SCAN_eV": {"initial_state": 0.17, "screening": 0.09}, "alignment_and_images_included_in_r²SCAN_eV": -0.2, "reference_sites_in_r²SCAN": [{"neighbours": "4 Si at 2.52 Å"}]}, {"line": "Si 2p", "atom": "Si5", "which": "the Si whose bonds the defect changes most, or one of several such, which is on or near a site of its own, 2.4 Å from the nearest part of the defect", "neighbours_in_r²SCAN": "3 Si at 2.32 to 2.35 Å and 1 Au at 2.35 Å", "against": "the line of Si in the perfect crystal", "shift_eV": {"r²SCAN": -1.17, "HSE06": -1.2, "PBEsol": -1.07}, "agreement_between_methods": "The three methods agree on the sign. They span 0.13 eV, or 11% of their mean size.", "parts_in_r²SCAN_eV": {"initial_state": -1.09, "screening": -0.08}, "alignment_and_images_included_in_r²SCAN_eV": -0.38, "reference_sites_in_r²SCAN": [{"neighbours": "4 Si at 2.36 Å"}]}], "structure_in_r²SCAN": {"shape": "One Au lies 0.43 Å from a 4-fold site of Si, with 3 Si at 2.35 Å and 1 In at 2.71 Å. One In lies on a 4-fold site of Si, with 3 Si at 2.53 to 2.54 Å and 1 Au at 2.71 Å. Those two atoms are 2.71 Å apart.", "largest_force_eV_per_Å": 0.02, "triplet_above_the_closed_shell_at_this_structure_and_k_point_eV": 0.44, "nearest_and_most_shifted_atoms": {"columns": "atom, x, y and z (Å from the defect's middle), and initial-state shift (eV; Au 4f, In 3d and Si 2p) from its own site in the perfect crystal, or for one of the defect's own atoms from its reference", "rows": ["Au1 0.785 -0.775 -0.787 -0.78", "In2 -0.785 0.776 0.787 +0.17", "Si3 1.909 -1.885 0.953 -1.06", "Si4 -0.953 -1.888 -1.912 -1.07", "Si5 1.918 0.945 -1.919 -1.09", "Si6 -2.248 -0.682 2.248 -0.88", "Si7 0.694 2.240 2.234 -0.85", "Si8 -2.233 2.238 -0.693 -0.85", "Si9 3.233 -3.219 -0.481 -0.49", "Si10 0.480 -3.222 -3.236 -0.49", "Si11 3.247 -0.469 -3.248 -0.54", "Si12 -3.540 0.793 3.539 -0.38", "Si13 -0.782 3.541 3.532 -0.35", "Si14 -3.532 3.540 0.781 -0.35", "Si15 -0.827 -1.948 3.592 -0.55", "Si16 -3.591 -1.948 0.825 -0.55", "Si17 0.560 2.238 -3.293 -0.67", "Si18 3.292 2.237 -0.561 -0.67"]}, "references": {"Au_Si(-1)": "One Au lies on a 4-fold site of Si, with 4 Si at 2.38 to 2.39 Å.", "In_Si(-1)": "One In lies on a 4-fold site of Si, with 4 Si at 2.52 Å."}, "primitive_cell_Å": ["0.0000 2.7221 -2.7221", "-2.7221 -2.7221 0.0000", "0.0000 2.7221 2.7221"], "supercell_matrix": [[-3, -6, -3], [-3, 0, 3], [-3, 0, -3]], "nearest_image_Å": 16.3}, "run_times": ["r²SCAN relaxation in VASP, with core levels and a triplet's single point, 3 runs (216 atoms): 964 to 1,654 s each on 16 vCPUs (AMD EPYC, Intel Xeon).", "r²SCAN relaxation of the perfect cell in VASP, with core levels and Bader charges (216 atoms): 466 s on 16 vCPUs (AMD EPYC).", "r²SCAN single point in VASP, and its Bader charges in critic2 (216 atoms): 447 s on 16 vCPUs (Intel Xeon).", "r²SCAN single points without a core hole and with each, in VASP, from a semilocal warm-up, 4 runs (216 atoms): 488 to 2,796 s each on 16 vCPUs (AMD EPYC, Intel Xeon).", "HSE06 single point without a core hole, in VASP, from a semilocal warm-up, 4 runs (216 atoms): 1,251 to 1,409 s each on 16 vCPUs (AMD EPYC, Intel Xeon).", "HSE06 single point with a core hole, in VASP, from a semilocal warm-up, 6 runs (216 atoms): 870 to 1,405 s each on 16 vCPUs (AMD EPYC).", "PBEsol single points without a core hole and with each, in VASP, from a semilocal warm-up, 4 runs (216 atoms): 297 to 1,200 s each on 16 vCPUs (AMD EPYC, Intel Xeon).", "PBEsol single point without a core hole, in VASP, from a semilocal warm-up (216 atoms): 156 s on 16 vCPUs (AMD EPYC)."]}